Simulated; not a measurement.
{"formula": "AgAsO2", "space_group": "C2", "property": "electronic permittivity and Born charges", "method": {"name": "HSE06 perturbation theory, with the ions held, on the structure from r²SCAN", "program": "dft", "known_error": "In our tests of HSE06 on 19 crystals without moments, the electronic permittivity was typically 2% from the measured one, and at worst 35% too low."}, "notes": ["The indices and the reflectance, at normal incidence, hold well below the gap and above the vibrations, and the polarisability is by Clausius and Mossotti's relation. A single permittivity is a mean over directions, and the single index and the reflectance follow from the mean electronic permittivity. The principal indices are listed lowest first, and the birefringence is their spread.", "Tensors have x along a and y in the plane of a and b, and a Born tensor is that of the atom at its site's listed position, with a row for each direction of the field. An element's sites are numbered in the structure's order.", "The structure's stability wasn't tested in HSE06.", "The remaining notes are on the crystal's structure and ground state.", "r²SCAN puts Cu's and Ag's filled d levels too high, so such a compound's gap is typically 0.8 to 1.5 eV too narrow, and can close."], "structure": {"cell": {"a": 9.373, "b": 4.515, "c": 6.743, "beta": 110.75}, "sites": [["Ag", "4c", 0.1142, 0, 0.3272], ["As", "4c", 0.1657, 0.9406, 0.8324], ["O", "4c", 0.2131, 0.5579, 0.9033], ["O", "4c", 0.2255, 0.4964, 0.3197]], "relaxed_in": "r²SCAN", "starting_structure": "a calculated one from the Materials Project"}, "values": {"electronic_permittivity": 3.75, "refractive_index": 1.94, "principal_refractive_indices": [1.886, 1.946, 1.977], "birefringence": 0.091, "reflectance_below_the_gap": 0.102, "electronic_polarisability_Å3_per_formula_unit": 7.62, "electronic_permittivity_tensor": [[3.82, 0, 0.05], [0, 3.56, 0], [0.05, 0, 3.87]], "born_charges_e": [{"site": "Ag", "mean": 1.12, "tensor": [[0.89, -0.01, -0.08], [0, 1.28, -0.06], [-0.01, -0.03, 1.2]]}, {"site": "As", "mean": 2.92, "tensor": [[2.48, -0.36, -0.1], [0.04, 3.06, 0.25], [-0.21, -0.71, 3.22]]}, {"site": "O1", "mean": -2.16, "tensor": [[-1.24, 0.28, -0.21], [0.63, -2.84, 1.19], [-0.52, 0.97, -2.39]]}, {"site": "O2", "mean": -1.89, "tensor": [[-2.13, 0.01, 0.39], [0.17, -1.5, -0.1], [0.73, -0.18, -2.03]]}]}, "ground_state": {"method": "r²SCAN", "program": "dft", "energy_above_hull_meV_per_atom": 53, "magnetic_order": "none"}, "run_times": {"this_property": ["HSE06 single point (8 atoms, 36 k-points): 16 s on 16 vCPUs (Intel Xeon).", "HSE06 DFPT permittivity and Born charges with their ground state (8 atoms, 36 k-points, further k-points of its own for the field's response): 61 s on 16 vCPUs (Intel Xeon).", "Together these used 21 vCPU-minutes."]}}